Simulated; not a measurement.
{"formula": "BaAuCrTe3", "space_group": "P2_1/m", "property": "orbital make-up of the electronic states", "method": {"name": "r²SCAN+rVV10, with Löwdin's projections of the states", "program": "our DFT code", "known_error": "In our tests on 61 crystals, our DFT code and VASP agreed within 0.05 eV on a centre and 1 point on a share nine times in ten, but another choice of orbitals often changes a share by 10 to 60% of itself, and typically moves a centre by 0.1 eV, or by 0.3 for an early metal's d and 0.7 for a metal's p."}, "notes": ["Our DFT code projects the states on free atoms' orbitals, made orthogonal by Löwdin's method, and our own script averages over energy, so counts and shares are approximate.", "A shell's centre is the mean energy of the middle 80% of its filled states, over all its element's atoms, and its marks are the means around their 10% and 90% points. Its count includes its share of the bonds, so a formally empty shell has one too.", "Energies are from the valence-band top, and states are counted down to −12 eV, or −17 for Ba 5p, Cr 3d, Te 5s and Te 5p. A shell may have gaps between its marks, so its centre is a mean and needn't be a level. Weight in a distant band can pull a mark far out, and the centre too.", "The shares of the highest filled and the lowest empty state are means over any states that are degenerate with them. Those within 0.3 eV can differ, since a flatter band nearby can outweigh that state.", "The rest of the states lies in shells that aren't named, such as most elements' outer s, or in no orbital, as between the atoms. Most metals' empty p shells aren't projected on, so their neighbours' counts and shares take in part of that weight.", "The empty d shell of Ba is projected on for the shares, and not for the counts.", "The d shell of Ba is wide enough to take in part of the neighbours' states, so its weight in the filled states can be too high.", "These states are calculated without spin–orbit coupling, which would split Au 5d, Ba 5p and Te 5p, and could mix or swap the make-up of the band edges.", "The remaining notes are on the crystal's structure and ground state.", "r²SCAN+rVV10 can choose the wrong magnetic order, or give one to a crystal that really has none."], "caution": "The crystal's structure or ground state is in some doubt; see the notes after the results.", "values": {"filled_shells": {"Ba 5p": {"electrons_per_atom": 6.0, "centre_eV": -14.07, "lower_mark_eV": -14.3, "upper_mark_eV": -13.3}, "Au 5d": {"electrons_per_atom": 9.8, "centre_eV": -4.58, "lower_mark_eV": -5.8, "upper_mark_eV": -2.4}, "Cr 3d": {"electrons_per_atom": 4.8, "centre_eV": -2.74, "lower_mark_eV": -4.4, "upper_mark_eV": -1.7}, "Te 5s": {"electrons_per_atom": 1.8, "centre_eV": -11.61, "lower_mark_eV": -12.5, "upper_mark_eV": -9.0}, "Te 5p": {"electrons_per_atom": 4.8, "centre_eV": -3.12, "lower_mark_eV": -5.4, "upper_mark_eV": -1.2}}, "shares_within_0.3_eV_of_the_valence_band_top_percent": {"Te 5p": 73, "Au 5d": 16, "Ba 5d": 5, "Cr 3d": 3, "the rest": 2}, "shares_within_0.3_eV_of_the_conduction_band_bottom_percent": {"Cr 3d": 41, "Te 5p": 38, "Ba 5d": 8, "Te 5s": 5, "Au 5d": 1, "the rest": 7}, "shares_of_the_highest_filled_state_percent": {"Te 5p": 80, "Au 5d": 15, "Ba 5d": 3, "Cr 3d": 2, "the rest": 1}, "shares_of_the_lowest_empty_state_percent": {"Cr 3d": 44, "Te 5p": 29, "Ba 5d": 11, "Te 5s": 7, "Au 5d": 1, "the rest": 9}}, "structure": {"cell": {"a": 8.32, "b": 4.314, "c": 9.937, "beta": 104.52}, "sites": [["Ba", "2e", 0.2059, 0.25, 0.2767], ["Au", "2e", 0.0689, 0.25, 0.5876], ["Cr", "2e", 0.6671, 0.25, 0.147], ["Te", "2e", 0.1197, 0.25, 0.8751], ["Te", "2e", 0.5507, 0.25, 0.8644], ["Te", "2e", 0.7158, 0.25, 0.4375]], "relaxed_in": "r²SCAN+rVV10", "starting_structure": "a calculated one from the Open Quantum Materials Database"}, "ground_state": {"method": "r²SCAN+rVV10", "program": "our DFT code", "energy_above_hull_meV_per_atom": 58, "magnetic_order": "antiferromagnetic", "kind_of_order_is_decided_in_this_method": false}, "notes_on_the_results": {"notes": ["The highest energy at which Ba 5p holds most of the states is −13.84 eV, and the next band begins 0.90 eV above that.", "The remaining notes are on the crystal's structure and ground state.", "The magnetic order is undecided, since the lowest states are too close to rank with confidence.", "Calculated moments can open a gap as narrow as this crystal's in one that is really a metal, as r²SCAN's do in TaSe₂, though a real gap may also be wider."]}, "run_times": {"this_property": ["Our DFT code, r²SCAN+rVV10 single point with density of states, 2 runs (24 atoms, 96 k-points, 312-point k-mesh for the density of states, spin-polarised): 3.4 to 3.6 min each on 16 vCPUs (AMD EPYC).", "Of these, the runs added for the analysis of the shells (methods run: r²SCAN+rVV10) used 54 vCPU-minutes.", "Of these, the runs added for the analysis of the band edges (methods run: r²SCAN+rVV10) used 57 vCPU-minutes.", "A calculation may also rest on runs that weren't added for it."]}}